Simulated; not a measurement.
{"formula": "CuZnPtO4", "space_group": "Imma", "property": "band gap", "method": {"name": "HSE06, without phonons or spin–orbit coupling, but for the values that name the coupling", "program": "dft", "known_error": "In our tests on nine magnetic oxides of copper, HSE06's gap was always wider than the measured one, by 1.4 eV on average."}, "notes": ["Whether the gap is direct is judged in the zone of the magnetic cell, which is twice as large as the crystal's primitive cell and folds its bands.", "Excitations within a partly filled d shell can absorb light far below this gap.", "That is with the moments along c, and is only an estimate, since a magnet's band edges may be other states in the two methods.", "The remaining notes are on the crystal's structure and ground state.", "r²SCAN binds monovalent Cu in oxides too weakly against divalent Cu and the metal, by about 0.1 eV for each Cu atom in our test against measurement. So it makes Cu₂O unstable against CuO and Cu, though the real one is stable.", "r²SCAN can choose the wrong magnetic order, or give one to a crystal that really has none."], "structure": {"cell": {"a": 5.692, "b": 6.057, "c": 9.016}, "sites": [["Cu", "4c", 0.25, 0.25, 0.25], ["Zn", "4e", 0, 0.25, 0.6607], ["Pt", "4a", 0, 0, 0], ["O", "8h", 0, 0.0294, 0.2235], ["O", "8i", 0.2333, 0.25, 0.9818]], "relaxed_in": "r²SCAN", "starting_structure": "a calculated one from the Alexandria database"}, "values": {"band_gap_eV": 2.87, "gap_type": "indirect, but nearly direct", "least_direct_gap_eV": 2.89, "band_gap_with_spin_orbit_eV": 2.93, "sizes_of_the_largest_moments_within_atomic_spheres_μB": {"Cu": 0.74, "O": 0.12}}, "ground_state": {"method": "r²SCAN", "program": "dft", "energy_above_hull_meV_per_atom": 2, "band_gap_eV": 1.3, "band_gap_with_spin_orbit_eV": 1.36, "magnetic_order": "antiferromagnetic"}, "notes_on_the_results": {"notes": ["The gap with spin–orbit coupling is HSE06's, plus the 0.06 eV that the coupling adds to the gap in r²SCAN on this structure."]}, "run_times": {"this_property": ["HSE06 single point with band energies (28 atoms, 30 k-points, bands at 7 k-points, spin-polarised): 2.8 min on 16 vCPUs (AMD EPYC)."]}}